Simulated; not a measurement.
{"formula": "W4Cr9", "space_group": "R-3m", "property": "altermagnetism and spin splitting", "method": {"name": "r²SCAN", "program": "dft", "known_error": "Its classing of a given order agreed with a second analysis for all 137 antiferromagnets in our tests, so it is as sure as the calculated order and structure."}, "notes": ["In the calculated order, spins are opposed in all of the Cr2–Cr2 pairs at 2.32 Å. An element's sites are numbered as they come in the structure. The real crystal's pattern can be another.", "The values leave out spin–orbit coupling.", "The remaining notes are on the crystal's structure and ground state.", "r²SCAN puts the magnetic metals Cr, Fe and Co too low in energy beside many of their compounds, so one that has been made can seem unstable, most of all where that element is among its competing phases.", "r²SCAN can give a metal moments that are too large, or that the real one lacks, and can choose the wrong order."], "values": {"is_altermagnet": false, "largest_spin_moment_within_a_sphere_μB": 1.99}, "structure": {"cell": {"a": 4.733, "c": 26.164}, "sites": [["W", "6c", 0, 0, 0.1671], ["W", "6c", 0, 0, 0.3494], ["Cr", "3a", 0, 0, 0], ["Cr", "6c", 0, 0, 0.4558], ["Cr", "18h", 0.1655, 0.8345, 0.7433]], "relaxed_in": "r²SCAN", "starting_structure": "a calculated one from the Open Quantum Materials Database"}, "ground_state": {"method": "r²SCAN", "program": "dft", "energy_above_hull_meV_per_atom": 255, "magnetic_order": "antiferromagnetic"}, "notes_on_the_results": {"notes": ["It isn't an altermagnet, since an inversion takes one spin's atoms to the other's, which makes the two spins' bands the same at every k-point. None of the orders that were searched is one."]}}